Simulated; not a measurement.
{"formula": "C12H15O2S4Sb", "space_group": "P-1", "property": "electric field gradients and quadrupole couplings", "method": {"name": "r²SCAN+rVV10", "program": "dft", "known_error": "In our tests on 74 crystals, 83 quadrupole couplings of various elements lay typically 10% from the measured ones, and within 25% four times in five, though small ones can be far off."}, "notes": ["The gradients are for atoms at rest. Vzz is the tensor's principal value of largest size. A coupling is the size of eQVzz/h, for the isotope's tabulated quadrupole moment Q (Stone, IAEA, INDC(NDS)-0833, 2021). A site's number counts its element's sites in the structure's order.", "Spin–orbit coupling is left out, which can move the gradients at and beside Sb. In our tests it moved some heavy elements' by next to nothing, and Bi's in Bi₂Se₃ by over half.", "Our tests had no ²H. Where water or a CH₃, NH₃ or NH₄ group turns, a measured coupling is an average, and can be far smaller.", "The remaining notes are on the crystal's structure and ground state.", "In a crystal of molecules, the gap in r²SCAN+rVV10 was typically 35 to 45% narrower than by G₀W₀ in our tests."], "caution": "Some of these results are doubtful; see the notes after them.", "structure": {"cell": {"a": 5.759, "b": 8.936, "c": 15.88, "alpha": 84.1, "beta": 84.25, "gamma": 77.75}, "sites": [["Sb", "2i", 0.1305, 0.0579, 0.3186], ["H", "2i", 0.1152, 0.3154, 0.8722], ["H", "2i", 0.1005, 0.4293, 0.5692], ["H", "2i", 0.1894, 0.2634, 0.6399], ["H", "2i", 0.2302, 0.6256, 0.2154], ["H", "2i", 0.2517, 0.7664, 0.801], ["H", "2i", 0.2563, 0.2091, 0.0577], ["H", "2i", 0.269, 0.7308, 0.0323], ["H", "2i", 0.3119, 0.3897, 0.014], ["H", "2i", 0.3044, 0.9094, 0.9784], ["H", "2i", 0.3386, 0.3713, 0.2934], ["H", "2i", 0.3578, 0.5116, 0.8789], ["H", "2i", 0.3376, 0.4866, 0.6823], ["H", "2i", 0.4186, 0.6579, 0.3515], ["H", "2i", 0.4509, 0.2961, 0.1051], ["H", "2i", 0.485, 0.5093, 0.5799], ["C", "2i", 0.0534, 0.2837, 0.2508], ["C", "2i", 0.0678, 0.4276, 0.8383], ["C", "2i", 0.1259, 0.5392, 0.2111], ["C", "2i", 0.1435, 0.6817, 0.7977], ["C", "2i", 0.1863, 0.3956, 0.2555], ["C", "2i", 0.2029, 0.5381, 0.8422], ["C", "2i", 0.2533, 0.3478, 0.5935], ["C", "2i", 0.2711, 0.2083, 0.4704], ["C", "2i", 0.3525, 0.9108, 0.1448], ["C", "2i", 0.3929, 0.2782, 0.0443], ["C", "2i", 0.3985, 0.8026, 0.0101], ["C", "2i", 0.426, 0.4259, 0.628], ["O", "2i", 0.3846, 0.2651, 0.5232], ["O", "2i", 0.4971, 0.8413, 0.0841], ["S", "2i", 0.0234, 0.7754, 0.5269], ["S", "2i", 0.0566, 0.9536, 0.1471], ["S", "2i", 0.4666, 0.1133, 0.3938], ["S", "2i", 0.4924, 0.0469, 0.7763]], "relaxed_in": "r²SCAN+rVV10", "starting_structure": "a measured one from the Crystallography Open Database"}, "values": {"sites": {"Sb": {"Vzz_1e21_V_per_m2": -45.8, "asymmetry": 0.29, "Vzz_axis": "at 22° to its shortest bond (to C)", "isotope": "121Sb", "quadrupole_coupling_size_MHz": 602, "highest_NQR_line_MHz": 178}, "H1": {"Vzz_1e21_V_per_m2": 2.83, "asymmetry": 0.05, "isotope": "2H", "quadrupole_coupling_size_MHz": 0.196, "highest_NQR_line_MHz": 0.149}, "H2": {"Vzz_1e21_V_per_m2": 2.66, "asymmetry": 0.09, "isotope": "2H", "quadrupole_coupling_size_MHz": 0.184, "highest_NQR_line_MHz": 0.142}, "H3": {"Vzz_1e21_V_per_m2": 2.67, "asymmetry": 0.08, "isotope": "2H", "quadrupole_coupling_size_MHz": 0.184, "highest_NQR_line_MHz": 0.142}, "H4": {"Vzz_1e21_V_per_m2": 2.87, "asymmetry": 0.05, "isotope": "2H", "quadrupole_coupling_size_MHz": 0.199, "highest_NQR_line_MHz": 0.152}, "H5": {"Vzz_1e21_V_per_m2": 2.82, "asymmetry": 0.08, "isotope": "2H", "quadrupole_coupling_size_MHz": 0.195, "highest_NQR_line_MHz": 0.15}, "H6": {"Vzz_1e21_V_per_m2": 2.77, "asymmetry": 0.03, "isotope": "2H", "quadrupole_coupling_size_MHz": 0.191, "highest_NQR_line_MHz": 0.145}, "H7": {"Vzz_1e21_V_per_m2": 2.66, "asymmetry": 0.08, "isotope": "2H", "quadrupole_coupling_size_MHz": 0.184, "highest_NQR_line_MHz": 0.142}, "H8": {"Vzz_1e21_V_per_m2": 2.82, "asymmetry": 0.03, "isotope": "2H", "quadrupole_coupling_size_MHz": 0.195, "highest_NQR_line_MHz": 0.147}, "H9": {"Vzz_1e21_V_per_m2": 2.63, "asymmetry": 0.09, "isotope": "2H", "quadrupole_coupling_size_MHz": 0.181, "highest_NQR_line_MHz": 0.14}, "H10": {"Vzz_1e21_V_per_m2": 2.82, "asymmetry": 0.06, "isotope": "2H", "quadrupole_coupling_size_MHz": 0.195, "highest_NQR_line_MHz": 0.149}, "H11": {"Vzz_1e21_V_per_m2": 2.89, "asymmetry": 0.06, "isotope": "2H", "quadrupole_coupling_size_MHz": 0.2, "highest_NQR_line_MHz": 0.153}, "H12": {"Vzz_1e21_V_per_m2": 2.8, "asymmetry": 0.04, "isotope": "2H", "quadrupole_coupling_size_MHz": 0.193, "highest_NQR_line_MHz": 0.147}, "H13": {"Vzz_1e21_V_per_m2": 2.81, "asymmetry": 0.04, "isotope": "2H", "quadrupole_coupling_size_MHz": 0.194, "highest_NQR_line_MHz": 0.147}, "H14": {"Vzz_1e21_V_per_m2": 2.85, "asymmetry": 0.02, "isotope": "2H", "quadrupole_coupling_size_MHz": 0.197, "highest_NQR_line_MHz": 0.149}, "H15": {"Vzz_1e21_V_per_m2": 2.79, "asymmetry": 0.04, "isotope": "2H", "quadrupole_coupling_size_MHz": 0.193, "highest_NQR_line_MHz": 0.146}, "C1": {"Vzz_1e21_V_per_m2": 2.48, "asymmetry": 0.55}, "C2": {"Vzz_1e21_V_per_m2": 3.38, "asymmetry": 0.02}, "C3": {"Vzz_1e21_V_per_m2": 3.0, "asymmetry": 0.16}, "C4": {"Vzz_1e21_V_per_m2": 2.98, "asymmetry": 0.06}, "C5": {"Vzz_1e21_V_per_m2": 3.11, "asymmetry": 0.06}, "C6": {"Vzz_1e21_V_per_m2": 2.85, "asymmetry": 0.21}, "C7": {"Vzz_1e21_V_per_m2": 5.45, "asymmetry": 0.07}, "C8": {"Vzz_1e21_V_per_m2": 2.42, "asymmetry": 0.92}, "C9": {"Vzz_1e21_V_per_m2": -2.47, "asymmetry": 0.92}, "C10": {"Vzz_1e21_V_per_m2": 0.85, "asymmetry": 0.23}, "C11": {"Vzz_1e21_V_per_m2": 5.31, "asymmetry": 0.07}, "C12": {"Vzz_1e21_V_per_m2": 0.88, "asymmetry": 0.22}, "O1": {"Vzz_1e21_V_per_m2": 15.4, "asymmetry": 0.28, "isotope": "17O", "quadrupole_coupling_size_MHz": 9.55, "highest_NQR_line_MHz": 2.82}, "O2": {"Vzz_1e21_V_per_m2": 15.6, "asymmetry": 0.33, "isotope": "17O", "quadrupole_coupling_size_MHz": 9.65, "highest_NQR_line_MHz": 2.83}, "S1": {"Vzz_1e21_V_per_m2": 15.8, "asymmetry": 0.72, "isotope": "33S", "quadrupole_coupling_size_MHz": 26.4, "highest_NQR_line_MHz": 14.3}, "S2": {"Vzz_1e21_V_per_m2": 16.0, "asymmetry": 0.87, "isotope": "33S", "quadrupole_coupling_size_MHz": 26.9, "highest_NQR_line_MHz": 15.0}, "S3": {"Vzz_1e21_V_per_m2": 16.4, "asymmetry": 0.66, "isotope": "33S", "quadrupole_coupling_size_MHz": 27.5, "highest_NQR_line_MHz": 14.7}, "S4": {"Vzz_1e21_V_per_m2": 16.2, "asymmetry": 0.48, "isotope": "33S", "quadrupole_coupling_size_MHz": 27.1, "highest_NQR_line_MHz": 14.1}}}, "ground_state": {"method": "r²SCAN+rVV10", "program": "dft", "energy_above_hull_meV_per_atom": 185, "magnetic_order": "none"}, "notes_on_the_results": {"notes": ["By Löwdin's projections, Sb's p orbital along the axis of Vzz holds 1.04 electrons, and the two across it 0.70 each on average. These counts move charge from anions to cations, so they compare only between sites with like neighbours, and to about 0.03 electron. In our tests such counts followed large changes of a gradient, but not always those of about 10%.", "Where the asymmetry is near 1, Vzz's sign and axis say little."]}, "run_times": {"this_property": ["r²SCAN+rVV10 single point with electric field gradients (68 atoms, 56 k-points): 21 s on 16 vCPUs (AMD EPYC).", "r²SCAN+rVV10 single point (68 atoms, 56 k-points): 39 s on 16 vCPUs (AMD EPYC).", "Together these used 16 vCPU-minutes."]}}